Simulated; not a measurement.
{"formula": "BaPr2Ti3O10", "space_group": "Cmcm", "property": "infrared spectrum", "method": {"name": "r²SCAN, from the harmonic vibrations at Γ and the Born charges", "program": "our DFT code", "known_error": "In our tests of r²SCAN on 200 measured infrared and Raman lines of 41 crystals, half of the frequencies were within 1.6% and nine in ten within 7%, soft ones worst, but no intensity was compared with a measurement; none of those tests used our PAW files with 4f in the core."}, "notes": ["By symmetry, the optical modes are 14Ag + 10B1g + 4B2g + 14B3g, seen in Raman spectra alone; 17B1u + 17B2u + 11B3u, seen in infrared spectra alone; and 6Au, seen in neither.", "Only a few kinds of bond are examined in naming a mode's motion, so it may also stretch others.", "The lines are at their harmonic, transverse frequencies. Stability away from Γ wasn't calculated. Intensities are areas, averaged over directions and for a mole of the formula as it's written. A relative one has the largest as 100, and is null where symmetry forbids the line. Brackets give the direction of the field that is absorbed. Only the main shares of the kinetic energy are given.", "The remaining notes are on the crystal's structure and ground state.", "Pr is calculated as trivalent, with its 4f electrons held in the core, so their moment and levels are left out. Its PAW file is pslibrary's, regenerated with an added f projector that was set by agreement with VASP.", "Pr's filled 4f level can really lie above the anions' bands, and narrow the gap greatly.", "The gap in r²SCAN is usually too narrow, unless a real 4f level lies inside it."], "caution": "Some of these results are doubtful; see the notes after them.", "values": {"infrared_active_lines": 45, "strongest_line_cm-1": 182, "its_intensity_km_per_mol": 4260, "total_intensity_km_per_mol": 24045, "highest_polar_longitudinal_frequency_cm-1": 879, "lines": [{"frequency_cm-1": 19, "symmetry": "B1u (∥ c)", "relative_intensity": 41, "raman_active": false, "kinetic_energy": "Pr 48%, O 45%"}, {"frequency_cm-1": 57, "symmetry": "B3g", "relative_intensity": null, "raman_active": true, "kinetic_energy": "Pr 83%"}, {"frequency_cm-1": 65, "symmetry": "Ag", "relative_intensity": null, "raman_active": true, "kinetic_energy": "Ba 90%"}, {"frequency_cm-1": 67, "symmetry": "B1g", "relative_intensity": null, "raman_active": true, "kinetic_energy": "Pr 38%, Ba 33%, Ti 17%"}, {"frequency_cm-1": 71, "symmetry": "B3u (∥ a)", "relative_intensity": 0, "raman_active": false, "kinetic_energy": "Ba 58%, Pr 27%"}, {"frequency_cm-1": 82, "symmetry": "B2u (∥ b)", "relative_intensity": 8, "raman_active": false, "kinetic_energy": "Ba 63%, O 16%, Pr 16%"}, {"frequency_cm-1": 83, "symmetry": "B1u (∥ c)", "relative_intensity": 4, "raman_active": false, "kinetic_energy": "Ba 64%, O 19%"}, {"frequency_cm-1": 87, "symmetry": "B2u (∥ b)", "relative_intensity": 0, "raman_active": false, "kinetic_energy": "Pr 84%"}, {"frequency_cm-1": 91, "symmetry": "B3u (∥ a)", "relative_intensity": 3, "raman_active": false, "kinetic_energy": "Pr 80%"}, {"frequency_cm-1": 92, "symmetry": "B1g", "relative_intensity": null, "raman_active": true, "kinetic_energy": "Ba 48%, Pr 47%"}, {"frequency_cm-1": 96, "symmetry": "Ag", "relative_intensity": null, "raman_active": true, "kinetic_energy": "Pr 87%"}, {"frequency_cm-1": 96, "symmetry": "B1u (∥ c)", "relative_intensity": 2, "raman_active": false, "kinetic_energy": "Pr 53%, O 40%"}, {"frequency_cm-1": 103, "symmetry": "B1g", "relative_intensity": null, "raman_active": true, "kinetic_energy": "Pr 86%"}, {"frequency_cm-1": 114, "symmetry": "B3g", "relative_intensity": null, "raman_active": true, "kinetic_energy": "Ba 42%, Pr 29%, Ti 19%"}, {"frequency_cm-1": 120, "symmetry": "Ag", "relative_intensity": null, "raman_active": true, "kinetic_energy": "Pr 67%, O 18%, Ti 15%"}, {"frequency_cm-1": 131, "symmetry": "Au", "relative_intensity": null, "raman_active": false, "kinetic_energy": "Ti 100%"}, {"frequency_cm-1": 134, "symmetry": "B3u (∥ a)", "relative_intensity": 33, "raman_active": false, "kinetic_energy": "Ti 77%"}, {"frequency_cm-1": 147, "symmetry": "B3g", "relative_intensity": null, "raman_active": true, "kinetic_energy": "Ba 47%, Pr 22%, O 17%"}, {"frequency_cm-1": 151, "symmetry": "B1u (∥ c)", "relative_intensity": 18, "raman_active": false, "kinetic_energy": "Ti 78%"}, {"frequency_cm-1": 154, "symmetry": "Au", "relative_intensity": null, "raman_active": false, "kinetic_energy": "Ti 84%, O 16%"}, {"frequency_cm-1": 161, "symmetry": "B2g", "relative_intensity": null, "raman_active": true, "kinetic_energy": "Ti 91%"}, {"frequency_cm-1": 162, "symmetry": "B1g", "relative_intensity": null, "raman_active": true, "kinetic_energy": "Ti 56%, Pr 24%, O 15%"}, {"frequency_cm-1": 164, "symmetry": "B3u (∥ a)", "relative_intensity": 4, "raman_active": false, "kinetic_energy": "Pr 41%, Ti 37%, O 20%"}, {"frequency_cm-1": 173, "symmetry": "B3g", "relative_intensity": null, "raman_active": true, "kinetic_energy": "Ti 52%, Pr 29%"}, {"frequency_cm-1": 179, "symmetry": "B1u (∥ c)", "relative_intensity": 0, "raman_active": false, "kinetic_energy": "O 51%, Ti 38%"}, {"frequency_cm-1": 182, "symmetry": "B3u (∥ a)", "relative_intensity": 100, "raman_active": false, "kinetic_energy": "O 61%, Ti 37%", "motion": "stretches Ti–O"}, {"frequency_cm-1": 182, "symmetry": "B2u (∥ b)", "relative_intensity": 5, "raman_active": false, "kinetic_energy": "Pr 40%, O 37%, Ti 22%"}, {"frequency_cm-1": 185, "symmetry": "B1u (∥ c)", "relative_intensity": 31, "raman_active": false, "kinetic_energy": "Ti 57%, O 29%"}, {"frequency_cm-1": 201, "symmetry": "B2u (∥ b)", "relative_intensity": 2, "raman_active": false, "kinetic_energy": "O 75%, Ti 17%"}, {"frequency_cm-1": 211, "symmetry": "B1u (∥ c)", "relative_intensity": 1, "raman_active": false, "kinetic_energy": "Ti 51%, O 39%"}, {"frequency_cm-1": 214, "symmetry": "Ag", "relative_intensity": null, "raman_active": true, "kinetic_energy": "O 68%, Pr 17%"}, {"frequency_cm-1": 221, "symmetry": "B2u (∥ b)", "relative_intensity": 0, "raman_active": false, "kinetic_energy": "O 49%, Ti 47%"}, {"frequency_cm-1": 221, "symmetry": "B1u (∥ c)", "relative_intensity": 23, "raman_active": false, "kinetic_energy": "O 80%, Ti 18%"}, {"frequency_cm-1": 226, "symmetry": "Ag", "relative_intensity": null, "raman_active": true, "kinetic_energy": "O 52%, Ti 33%"}, {"frequency_cm-1": 233, "symmetry": "B1g", "relative_intensity": null, "raman_active": true, "kinetic_energy": "O 82%, Ti 16%", "motion": "stretches Ti–O"}, {"frequency_cm-1": 237, "symmetry": "B3g", "relative_intensity": null, "raman_active": true, "kinetic_energy": "O 38%, Ti 37%, Pr 23%"}, {"frequency_cm-1": 238, "symmetry": "B2u (∥ b)", "relative_intensity": 2, "raman_active": false, "kinetic_energy": "O 93%"}, {"frequency_cm-1": 241, "symmetry": "B3u (∥ a)", "relative_intensity": 9, "raman_active": false, "kinetic_energy": "O 92%"}, {"frequency_cm-1": 251, "symmetry": "Au", "relative_intensity": null, "raman_active": false, "kinetic_energy": "O 90%"}, {"frequency_cm-1": 267, "symmetry": "Ag", "relative_intensity": null, "raman_active": true, "kinetic_energy": "O 90%"}, {"frequency_cm-1": 267, "symmetry": "B3g", "relative_intensity": null, "raman_active": true, "kinetic_energy": "O 73%, Ti 18%", "motion": "stretches Ti–O"}, {"frequency_cm-1": 270, "symmetry": "B3u (∥ a)", "relative_intensity": 11, "raman_active": false, "kinetic_energy": "O 91%"}, {"frequency_cm-1": 283, "symmetry": "Au", "relative_intensity": null, "raman_active": false, "kinetic_energy": "O 94%"}, {"frequency_cm-1": 289, "symmetry": "B1u (∥ c)", "relative_intensity": 49, "raman_active": false, "kinetic_energy": "O 86%", "motion": "stretches Ti–O"}, {"frequency_cm-1": 289, "symmetry": "B1g", "relative_intensity": null, "raman_active": true, "kinetic_energy": "O 89%"}, {"frequency_cm-1": 292, "symmetry": "B2u (∥ b)", "relative_intensity": 0, "raman_active": false, "kinetic_energy": "O 89%"}, {"frequency_cm-1": 296, "symmetry": "B3u (∥ a)", "relative_intensity": 10, "raman_active": false, "kinetic_energy": "O 89%"}, {"frequency_cm-1": 297, "symmetry": "B2g", "relative_intensity": null, "raman_active": true, "kinetic_energy": "O 92%"}, {"frequency_cm-1": 299, "symmetry": "B1u (∥ c)", "relative_intensity": 7, "raman_active": false, "kinetic_energy": "O 92%"}, {"frequency_cm-1": 301, "symmetry": "B3g", "relative_intensity": null, "raman_active": true, "kinetic_energy": "O 97%"}, {"frequency_cm-1": 309, "symmetry": "B3g", "relative_intensity": null, "raman_active": true, "kinetic_energy": "O 93%"}, {"frequency_cm-1": 310, "symmetry": "B2u (∥ b)", "relative_intensity": 0, "raman_active": false, "kinetic_energy": "O 52%, Ti 46%"}, {"frequency_cm-1": 314, "symmetry": "Ag", "relative_intensity": null, "raman_active": true, "kinetic_energy": "O 71%, Ti 27%"}, {"frequency_cm-1": 328, "symmetry": "B1g", "relative_intensity": null, "raman_active": true, "kinetic_energy": "O 98%"}, {"frequency_cm-1": 340, "symmetry": "B2g", "relative_intensity": null, "raman_active": true, "kinetic_energy": "O 100%"}, {"frequency_cm-1": 342, "symmetry": "B2u (∥ b)", "relative_intensity": 1, "raman_active": false, "kinetic_energy": "O 89%"}, {"frequency_cm-1": 343, "symmetry": "B1g", "relative_intensity": null, "raman_active": true, "kinetic_energy": "O 99%"}, {"frequency_cm-1": 345, "symmetry": "Ag", "relative_intensity": null, "raman_active": true, "kinetic_energy": "O 86%"}, {"frequency_cm-1": 347, "symmetry": "B1u (∥ c)", "relative_intensity": 0, "raman_active": false, "kinetic_energy": "O 72%, Ti 24%"}, {"frequency_cm-1": 357, "symmetry": "B2u (∥ b)", "relative_intensity": 0, "raman_active": false, "kinetic_energy": "O 92%"}, {"frequency_cm-1": 367, "symmetry": "Ag", "relative_intensity": null, "raman_active": true, "kinetic_energy": "O 99%"}, {"frequency_cm-1": 380, "symmetry": "B3g", "relative_intensity": null, "raman_active": true, "kinetic_energy": "O 86%"}, {"frequency_cm-1": 385, "symmetry": "B3u (∥ a)", "relative_intensity": 7, "raman_active": false, "kinetic_energy": "O 98%"}, {"frequency_cm-1": 395, "symmetry": "B2u (∥ b)", "relative_intensity": 23, "raman_active": false, "kinetic_energy": "O 76%, Ti 22%"}, {"frequency_cm-1": 396, "symmetry": "B1g", "relative_intensity": null, "raman_active": true, "kinetic_energy": "O 99%"}, {"frequency_cm-1": 399, "symmetry": "B1u (∥ c)", "relative_intensity": 1, "raman_active": false, "kinetic_energy": "O 60%, Ti 35%"}, {"frequency_cm-1": 448, "symmetry": "B2u (∥ b)", "relative_intensity": 29, "raman_active": false, "kinetic_energy": "O 63%, Ti 36%"}, {"frequency_cm-1": 466, "symmetry": "Ag", "relative_intensity": null, "raman_active": true, "kinetic_energy": "O 81%, Ti 19%"}, {"frequency_cm-1": 472, "symmetry": "B2u (∥ b)", "relative_intensity": 8, "raman_active": false, "kinetic_energy": "O 60%, Ti 38%"}, {"frequency_cm-1": 477, "symmetry": "Au", "relative_intensity": null, "raman_active": false, "kinetic_energy": "O 100%", "motion": "stretches Ti–O"}, {"frequency_cm-1": 491, "symmetry": "B2g", "relative_intensity": null, "raman_active": true, "kinetic_energy": "O 100%", "motion": "stretches Ti–O"}, {"frequency_cm-1": 498, "symmetry": "B2u (∥ b)", "relative_intensity": 2, "raman_active": false, "kinetic_energy": "O 68%, Ti 30%"}, {"frequency_cm-1": 506, "symmetry": "B1u (∥ c)", "relative_intensity": 0, "raman_active": false, "kinetic_energy": "O 86%", "motion": "stretches Ti–O"}, {"frequency_cm-1": 510, "symmetry": "Ag", "relative_intensity": null, "raman_active": true, "kinetic_energy": "O 83%"}, {"frequency_cm-1": 525, "symmetry": "B1u (∥ c)", "relative_intensity": 6, "raman_active": false, "kinetic_energy": "O 99%", "motion": "stretches Ti–O"}, {"frequency_cm-1": 528, "symmetry": "B3g", "relative_intensity": null, "raman_active": true, "kinetic_energy": "O 100%", "motion": "stretches Ti–O"}, {"frequency_cm-1": 530, "symmetry": "B3u (∥ a)", "relative_intensity": 5, "raman_active": false, "kinetic_energy": "O 100%", "motion": "stretches Ti–O"}, {"frequency_cm-1": 530, "symmetry": "B3g", "relative_intensity": null, "raman_active": true, "kinetic_energy": "O 99%", "motion": "stretches Ti–O"}, {"frequency_cm-1": 530, "symmetry": "Ag", "relative_intensity": null, "raman_active": true, "kinetic_energy": "O 71%, Ti 29%"}, {"frequency_cm-1": 534, "symmetry": "B1g", "relative_intensity": null, "raman_active": true, "kinetic_energy": "O 100%", "motion": "stretches Ti–O"}, {"frequency_cm-1": 539, "symmetry": "Au", "relative_intensity": null, "raman_active": false, "kinetic_energy": "O 100%", "motion": "stretches Ti–O"}, {"frequency_cm-1": 553, "symmetry": "B1u (∥ c)", "relative_intensity": 21, "raman_active": false, "kinetic_energy": "O 99%", "motion": "stretches Ti–O"}, {"frequency_cm-1": 557, "symmetry": "B2u (∥ b)", "relative_intensity": 0, "raman_active": false, "kinetic_energy": "O 58%, Ti 42%"}, {"frequency_cm-1": 563, "symmetry": "B3u (∥ a)", "relative_intensity": 18, "raman_active": false, "kinetic_energy": "O 100%", "motion": "stretches Ti–O"}, {"frequency_cm-1": 596, "symmetry": "B2u (∥ b)", "relative_intensity": 53, "raman_active": false, "kinetic_energy": "O 82%, Ti 18%", "motion": "stretches Ti–O"}, {"frequency_cm-1": 648, "symmetry": "B1u (∥ c)", "relative_intensity": 4, "raman_active": false, "kinetic_energy": "O 80%, Ti 20%", "motion": "stretches Ti–O"}, {"frequency_cm-1": 669, "symmetry": "Ag", "relative_intensity": null, "raman_active": true, "kinetic_energy": "O 98%", "motion": "stretches Ti–O"}, {"frequency_cm-1": 675, "symmetry": "B3g", "relative_intensity": null, "raman_active": true, "kinetic_energy": "O 85%", "motion": "stretches Ti–O"}, {"frequency_cm-1": 760, "symmetry": "B3g", "relative_intensity": null, "raman_active": true, "kinetic_energy": "O 99%", "motion": "stretches Ti–O"}, {"frequency_cm-1": 786, "symmetry": "B1u (∥ c)", "relative_intensity": 0, "raman_active": false, "kinetic_energy": "O 88%", "motion": "stretches Ti–O"}, {"frequency_cm-1": 793, "symmetry": "B3g", "relative_intensity": null, "raman_active": true, "kinetic_energy": "O 86%", "motion": "stretches Ti–O"}, {"frequency_cm-1": 829, "symmetry": "B2u (∥ b)", "relative_intensity": 17, "raman_active": false, "kinetic_energy": "O 75%, Ti 24%", "motion": "stretches Ti–O"}, {"frequency_cm-1": 878, "symmetry": "Ag", "relative_intensity": null, "raman_active": true, "kinetic_energy": "O 74%, Ti 26%", "motion": "stretches Ti–O"}]}, "structure": {"cell": {"a": 3.906, "b": 28.292, "c": 7.654}, "sites": [["Ba", "4c", 0, 0.2583, 0.25], ["Pr", "4c", 0, 0.4271, 0.25], ["Pr", "4c", 0, 0.5799, 0.25], ["Ti", "4a", 0, 0, 0], ["Ti", "8f", 0, 0.1468, 0.505], ["O", "4b", 0, 0.5, 0], ["O", "4c", 0, 0.1456, 0.25], ["O", "4c", 0, 0.8759, 0.25], ["O", "4c", 0, 0.9852, 0.25], ["O", "8f", 0, 0.0668, 0.0459], ["O", "8f", 0, 0.2077, 0.5443], ["O", "8f", 0, 0.3679, 0.0072]], "relaxed_in": "r²SCAN", "starting_structure": "a calculated one from the Materials Project"}, "ground_state": {"method": "r²SCAN", "program": "our DFT code", "energy_above_hull_meV_per_atom": 4, "magnetic_order_without_4f_moments": "none"}, "notes_on_the_results": {"notes": ["The Born charges, as means over directions and each element's atoms, are 2.98 for Ba, 4.03 for Pr, 5.66 for Ti and −2.80 for O. A line's dipole needn't follow from the mean Born charges, since their principal values run from 3.12 to 4.49 for Pr and from −5.39 to −1.47 for O.", "The polar mode at 19 cm⁻¹ is so soft that a small error in the forces would move it far.", "The lowest vibration at Γ, at 19 cm⁻¹, is too near zero to tell whether the crystal would distort."]}, "run_times": {"this_property": ["Our DFT code, r²SCAN DFPT Γ-point phonons, permittivity and Born charges with their ground state (32 atoms, 60 k-points, 120-point k-mesh for the field's response in a reduced basis): 88 min on 16 vCPUs (Intel Xeon)."]}}